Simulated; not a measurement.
{"step": "Al(CH3)3* → Al(CH3)2* + CH3*", "covered_by": "PF3*, 3 in the cell, or 3.3 a nm²", "face": "CoAl(110)", "about": "Part of a network of reactions for the thermal atomic layer deposition of CoAl on itself. The slab was cut from the crystal at rev-vdW-DF2's lattice (a = 2.839 Å), and is 6.2 Å thick, with its lowest 50% of atoms held and Al and Co outermost. It's the face that NiAl and RhAl have lowest in rev-vdW-DF2, and its surface energy is 5% above that of CoAl's own lowest, (210), at the middle of the film's range of chemical potentials. In rev-vdW-DF2's tests of this slab with Cl, CO and an adatom, a finer k-mesh than the energies' moved an energy of adsorption by up to 0.02 eV (0.8%), a wider cell (where the site was the same) by 0.006 eV (0.3%), and more held layers by 0.04 eV (1.9%), where the percentages are of those energies' mean size. The clean slab has no moment in rev-vdW-DF2, but r²SCAN+rVV10 has a magnetic state that is 41 meV an atom lower, which isn't used.", "method": "Plane-wave PAW DFT in our DFT code. rev-vdW-DF2 made the structures and vibrations, from starts that learned potentials proposed, and r²SCAN+rVV10, optB88-vdW and RPBE are single points on those structures. optB88-vdW is close kin to rev-vdW-DF2, so their agreement shows little. RPBE has no dispersion, so it binds large fragments too weakly, to the slab and to each other. A star marks what is adsorbed. Energies are electronic, with no zero-point energy unless they say so. PET-MAD ran with D3 dispersion. The slab is Al32Co32, with its lowest 32 atoms held, in a cell of 0.91 nm² by 25 Å, with a dipole correction. Its k-mesh is 2×2 shifted for structures and 3×3 shifted for energies, which are extrapolated from a Gaussian smearing of 0.2 eV. Each energy had a search for lower electronic states. rev-vdW-DF2's also tested for a magnet, and the other methods have spin only where it found one. In a bond or a structure the slab's atoms are marked (s) and the layer's (l), and z is from the slab's highest atom under the layer alone. Atoms count as bonded within 1.22 times the sum of their covalent radii plus 0.1 Å, and hollows of different stacking aren't told apart. Wavenumbers are with the slab held still, so by the reduced mass the stretch of a bond to one of its atoms is too low, by up to about half where that atom is much the lighter. The layer is held still too, so the stretch of a heavy atom's bond to one of its light atoms can be several times too low. The layer's copies are spectators, and whatever the equation names is added to them. Every structure has that same count, which stay whole on the slab but are arranged anew, and its energy is taken against the layer alone, as its own search arranged it, which needn't be the lowest way. What is added can squeeze the spectators into the rest of a small cell, which can cost more than on a wide face at this coverage. Only a metal atom that is added, bare or in a complex, may bond to spectators, and not if one of its ligands is their like. Any other bond to one counts as another species, and so as another step. Whether such a layer would form, or last at a process's temperature, isn't tested here. Each reactant and product is at its lowest found, in a cell of its own with the whole layer. But Al(CH3)3* was sought by landing the free molecule, so a lower form may lie behind a barrier. A path may pass through such a form, and the values still count from the given one.", "the_layer_alone_in_rev-vdW-DF2": {"copies_by_their_bonds": {"P to 1 Co": 3}}, "search": "The learned potential PET-MAD began 18 scans and 40 guesses with the bonds half made, tried tops in 48 further arrangements of the spectators, and refined the lowest. DFT tried 2 of its lowest paths, and a lower one may exist. Moves between sites, of the spectators too, are taken to be faster than the step.", "known_errors": ["Against 15 barriers of small molecules on Ru, Rh, Ir and NiAl, derived from measurements (three are those of functionals that match molecular beams, one of them RPBE), the mean absolute error was 0.41 eV (46% of the mean size) in rev-vdW-DF2, 0.50 (55%) in r²SCAN+rVV10, 0.35 (39%) in optB88-vdW and 0.16 (18%) in RPBE. On average rev-vdW-DF2 put the 7 from the gas 0.56 eV (77%) too low, the 5 splittings on the surface 0.29 eV (31%) too low and the 3 recombinations 0.28 eV (22%) too high. In rev-vdW-DF2, 29 differences between them of over 0.2 eV (0.87 on average) were 58% off, and 86% had the right sign. So rev-vdW-DF2 missed our pass mark (0.2 eV and 25%, with differences under 50% off and 85% right in sign). RPBE met it. Trends between faces are barely tested. No measured case had a halogen, a precursor or a large ligand, or was on Mo or a silicide.", "In all 26 whole reactions that were checked against tabulated enthalpies (of metal halides, carbonyls and RuO₄), all four methods put the way from the gaseous precursor to the film too far uphill, by a mean 1.6 to 1.9 eV a molecule (47% to 57% of the mean size). Their spread doesn't show this error, and how it's shared among the steps is unknown.", "That check is of clean faces. Among spectators only two values were checked, water's binding among O on Ru and CO's barrier to burning among O on Rh (with 0.44 of a layer, against the measured 0.5), and the mean absolute error was 0.18 eV (20% of the mean size) in rev-vdW-DF2, 0.33 (37%) in r²SCAN+rVV10, 0.18 (21%) in optB88-vdW and 0.27 (30%) in RPBE. These are too few for a pass.", "A lower arrangement may exist. A fragment that is no step's reactant has seldom had such a start.", "Of 161 random states and tops on covered faces, a search twice as long from another seed found one lower by over 0.1 eV for 29 (18%), by 1.12 eV at most, and only a higher one for 25. It found one for 1 of the 2 that had none.", "In 14 random cases with no spin in the narrower cells, VASP's r²SCAN+rVV10 gave the saddles' heights over their two ends within 0.008 eV of this program's on average (1.0% of their mean size), and 0.04 eV at worst."], "outcome": "On the lowest proposed path DFT found no saddle, and its start relaxed straight to the products. The top is no stationary point: DFT relaxed it with its reacting coordinates held where PET-MAD's path was highest, and with springs on any other bond within the adsorbate that was about to part. Its distances from the slab were held too, as a first relaxation slid away from that point or was otherwise unsound.", "top_above_the_reactants_eV": {"covered": {"rev-vdW-DF2": 0.19, "r²SCAN+rVV10": 0.31, "optB88-vdW": 0.1, "RPBE": 0.01, "range": "0.30 eV, 197% of their mean size (0.21 eV without RPBE)"}, "clean": {"rev-vdW-DF2": 0.06, "r²SCAN+rVV10": 0.08, "optB88-vdW": 0.08, "RPBE": 0.09}}, "top_above_the_free_molecule_eV": {"covered": {"rev-vdW-DF2": -0.7, "r²SCAN+rVV10": -1.0, "optB88-vdW": -0.72, "RPBE": 0.95, "range": "1.95 eV, 231% of their mean size (0.30 eV without RPBE)", "signs": "differ, but only by RPBE's"}, "clean": {"rev-vdW-DF2": -1.27, "r²SCAN+rVV10": -1.62, "optB88-vdW": -1.12, "RPBE": -0.09}}, "top_above_the_products_eV": {"covered": {"rev-vdW-DF2": 1.23, "r²SCAN+rVV10": 1.35, "optB88-vdW": 1.13, "RPBE": 1.25, "range": "0.22 eV, 18% of their mean size (0.22 eV without RPBE)"}, "clean": {"rev-vdW-DF2": 0.65, "r²SCAN+rVV10": 0.57, "optB88-vdW": 0.67, "RPBE": 0.78}}, "reaction_energy_eV": {"covered": {"rev-vdW-DF2": -1.04, "r²SCAN+rVV10": -1.04, "optB88-vdW": -1.03, "RPBE": -1.24, "range": "0.21 eV, 19% of their mean size (0.01 eV without RPBE)", "signs": "agree"}, "clean": {"rev-vdW-DF2": -0.59, "r²SCAN+rVV10": -0.49, "optB88-vdW": -0.59, "RPBE": -0.69}}, "entrance": "PET-MAD pressed the molecule through the layer onto the slab and lifted it off in several ways, and DFT relaxed only the highest point of the lowest one or two, with the height of its centre held and springs that keep its bonds from stretching far, which can raise it. A point whose layer then moved by over 0.8 Å is passed over, so the easiest way in may be lower. It lay 4.9 Å from the slab, and at -0.17 eV against the free molecule in rev-vdW-DF2. So no clear barrier over the gas was seen, but the potential may hide one further in.", "rates": {"about": "By transition-state theory, at kT/h over the highest in free energy of the top and the two sides, with no tunnelling, diffusion or count of equivalent paths. Where two fragments meet, a constant is per site, and is to be multiplied by both coverages. The adsorbate's atoms vibrate harmonically on a rigid slab, with imaginary modes and those under 50 cm⁻¹ raised to that, which understates the entropy of what is loosely bound. They leave out the layer's own vibrations and the entropy of its arrangements.", "°C": [200, 300, 400], "forward": {"rev-vdW-DF2_zero_point_change_to_the_top_eV": 0.0, "rev-vdW-DF2_prefactor_over_the_top_at_300_°C_per_s": "8.5e+12", "log10_rate_constant_per_s": {"rev-vdW-DF2": [10.9, 11.3, 11.6], "r²SCAN+rVV10": [9.7, 10.3, 10.7], "optB88-vdW": [11.9, 12.1, 12.2], "RPBE": [12.8, 12.9, 12.9], "range": [3.1, 2.6, 2.2], "range_without_RPBE": [2.2, 1.8, 1.5]}}, "backward": {"rev-vdW-DF2_zero_point_change_to_the_top_eV": 0.12, "rev-vdW-DF2_prefactor_over_the_top_at_300_°C_per_s": "3.8e+11", "log10_rate_constant_per_s": {"rev-vdW-DF2": [-2.7, -0.3, 1.5], "r²SCAN+rVV10": [-4.0, -1.3, 0.5], "optB88-vdW": [-1.7, 0.6, 2.2], "RPBE": [-3.0, -0.5, 1.3], "range": [2.3, 1.9, 1.7], "range_without_RPBE": [2.3, 1.9, 1.7]}}, "from_the_gas": {"about": "Of an ideal gas that is trapped at every collision, and then either leaves or takes this step, on 15 sites a nm². It assumes a free way to where the path begins, which may be a ready hole in the layer, so the real chance may be orders of magnitude lower.", "collisions_per_site_and_s_at_10_Pa": [9500.0, 8600.0, 8000.0], "log10_chance_per_collision_if_the_way_in_is_free": {"rev-vdW-DF2": [-1.0, -2.0, -2.7], "r²SCAN+rVV10": [0.0, -0.1, -0.6], "optB88-vdW": [-0.8, -1.8, -2.6], "RPBE": [-18.5, -16.5, -15.0], "range": [18.5, 16.4, 14.4], "range_without_RPBE": [1.0, 1.9, 2.1]}}}, "in_rev-vdW-DF2": {"apart": {"Al(CH3)3*": "Al to 1 Al and 2 Co; C to 1 Co (×2)", "Al(CH3)2*": "Al to 2 Al and 2 Co", "CH3*": "C to 1 Al and 2 Co"}, "along_the_path": {"top": {"eV_against_the_top_on_the_structures_mesh": 0.0, "parting_Al1–C2_Å": 2.46, "bonded": "Al to 2 Al and 2 Co; C to 1 Co"}, "after": {"eV_against_the_top_on_the_structures_mesh": -0.71, "parting_Al1–C2_Å": 3.09, "bonded": "Al to 2 Al and 2 Co; C to 1 Al and 2 Co; H to 1 Co"}}, "at_the_top": {"bonds_to_the_slab_Å": {"Al1–Co(s)": [2.38, 2.98], "Al1–Al(s)": [2.89, 3.09], "C2–Co(s)": [2.05]}, "own_bonds_Å": {"Al1–C2": 2.46, "Al1–H4": 1.95, "Al1–C6": 1.97, "Al1–C10": 2.01}, "bader_charge_e": 0.31, "bader_charges_e": {"Al1": 2.09, "C2": -0.39, "C6": -0.7, "C10": -0.69}, "work_function_eV": {"the_layer_alone": 5.49, "with_it": 5.3}, "moment_of_the_cell_μB": 0.19, "wavenumbers_cm-1": "47 89 106 122 157 179 195 237 258 285 319 377 426 546 576 611 627 657 661 692 765 1166 1183 1252 1380 1388 1400 1410 1417 1516 2849 2906 2933 2981 2983 2994 3030 3048 3102", "to_the_nearest_spectators_Å": ["H8–F(l) 2.22", "H11–F(l) 2.32", "H3–P(l) 2.64"], "structure_Å": "Al1 0.00 0.00 2.09; C2 -1.19 -2.15 2.00; H3 -1.12 -3.22 2.20; H4 -0.35 -1.83 2.65; H5 -2.12 -1.82 2.48; C6 -1.16 0.66 3.54; H7 -2.10 0.10 3.64; H8 -1.40 1.72 3.52; H9 -0.58 0.46 4.46; C10 1.67 -0.67 2.98; H11 2.01 0.24 3.51; H12 1.45 -1.42 3.76; H13 2.54 -1.04 2.40; Al(s) 1.10 -1.62 -0.03; Al(s) -2.16 0.69 -0.01; Co(s) -1.37 -1.64 0.02; Co(s) 0.26 0.68 -0.18; F(l) -0.77 3.64 2.59; F(l) 3.85 1.44 2.76; P(l) -3.44 -4.45 1.99"}}, "notes": ["In RPBE the reactant lies above the free molecule at this structure, so barriers and rates from that state mean little there."], "doubts": ["Some of these results are doubtful; see the notes after them."], "notes_on_the_results": {"doubts": ["On PET-MAD 6 of 56 starts of Al(CH3)3* broke up, so it may split where it reaches the slab, as most of those starts put it in a ready hole in the layer. Its state is only the lowest that stayed whole.", "In rev-vdW-DF2 1 of 4 starts of Al(CH3)3* on the clean face didn't stay as they were. The lowest of those became Al(CH3)2* + CH3*, 0.58 eV below the given state, which may be short-lived.", "On PET-MAD 50 of 112 starts of Al(CH3)3* on the clean face broke up, so it may split as it lands. Its state is only the lowest that stayed whole.", "In rev-vdW-DF2 2 of 5 starts of Al(CH3)2* didn't stay as they were. The lowest of those became Al(CH3)* + CH3*, 0.63 eV below the given state, which may be short-lived.", "In rev-vdW-DF2 3 of 5 starts of Al(CH3)2* on the clean face didn't stay as they were. The lowest of those became Al(CH3)* + CH3*, 0.47 eV below the given state, which may be short-lived.", "The top has a moment, but r²SCAN+rVV10 would make the whole slab a magnet. So that method ran without spin, and its energy includes rev-vdW-DF2's change with spin, of -0.01 eV.", "Another path has a saddle in rev-vdW-DF2, at +0.33 eV from this top."]}, "run_times": ["a search for a fragment's layers with the learned potential PET-MAD (96 atoms): 2,030 s on 16 vCPUs (AMD EPYC).", "anneals by molecular dynamics, and relaxations with a learned potential, and not DFT (76 atoms): 91 s on one shared H100.", "relaxations with a learned potential, and not DFT (76 atoms): 1 s on one shared H100.", "rev-vdW-DF2 relaxation of a slab in our DFT code, 5 runs (76 atoms): 34 to 200 s each on 16 vCPUs (AMD EPYC, Intel Xeon).", "rev-vdW-DF2 single point on a slab in our DFT code, with a search for lower electronic states, 5 runs (76 to 89 atoms): 20 to 1,304 s each on 16 vCPUs (AMD EPYC, Intel Xeon).", "a search for a fragment's poses with the learned potential PET-MAD (77 atoms): 1,484 s on 16 vCPUs (AMD EPYC).", "a search for a step's saddles with the learned potential PET-MAD, 2 runs (77 to 89 atoms): 1,422 to 3,092 s each on 16 vCPUs (AMD EPYC).", "a search for a fragment's poses among spectators with the learned potential PET-MAD (89 atoms): 879 s on 16 vCPUs (AMD EPYC).", "rev-vdW-DF2 search for a saddle and its ends in our DFT code, with the learned potential PET-MAD choosing the steps, 2 runs (89 atoms): 707 to 886 s each on 16 vCPUs (AMD EPYC).", "r²SCAN+rVV10 single point on a slab in our DFT code, with a search for lower electronic states, 2 runs (76 to 89 atoms): 233 to 313 s each on 16 vCPUs (Intel Xeon).", "optB88-vdW single point on a slab in our DFT code, with a search for lower electronic states, 2 runs (76 to 89 atoms): 37 to 1,004 s each on 16 vCPUs (AMD EPYC, Intel Xeon).", "RPBE single point on a slab in our DFT code, with a search for lower electronic states, 2 runs (76 to 89 atoms): 54 to 1,514 s each on 16 vCPUs (Intel Xeon).", "rev-vdW-DF2 relaxation of a held top in our DFT code, with the learned potential PET-MAD choosing the steps (89 atoms): 91 s on 16 vCPUs (Intel Xeon).", "rev-vdW-DF2 force constants of an adsorbate by finite differences in our DFT code, 3 runs (89 atoms): 409 to 479 s each on 16 vCPUs (Intel Xeon)."]}